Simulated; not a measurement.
{"formula": "CaZnO2", "space_group": "Pnma", "property": "Seebeck coefficient against doping and temperature", "of": {"carriers": "electrons"}, "method": {"name": "Boltzmann equation at a constant relaxation time, on r²SCAN's bands with spin–orbit coupling", "program": "The DFT code and BoltzTraP2 26.3.1", "known_error": "In our only tests with gaps over 1 eV in r²SCAN, on three oxides and TiCoSb, whose gaps reach 2.2 eV, it fell short of all 14 measured coefficients, typically by a third. Our checks add no k-points between the lines that a note describes, so a value can occasionally be off by several times what they show, above all where many bands cross near an edge, as in a supercell."}, "notes": ["Each mass is that of one parabolic band with as many electrons and the same conductivity or Seebeck coefficient.", "The values without an axis are for grains of all orientations side by side.", "While one sign of carrier conducts, the coefficient depends on how the relaxation time changes with energy, and not on its length. The second set of values has scattering in proportion to the density of states, which in doped crystals missed measurements by more, nearly always falling short, and sometimes had the wrong sign.", "The highest power factor is sought among the dopings of 10¹⁷ to 10²¹ per cm³ that give the coefficient the carriers' own sign, and leave the Fermi level within 0.5 eV of the gap.", "Doping only moves the Fermi level in the static crystal's bands, which is crude at 10²¹ per cm³. Phonon drag and polarons are left out, and whether the crystal can be so doped or so heated isn't calculated.", "The remaining notes are on the crystal's structure and ground state.", "The gap in r²SCAN is typically 20 to 30% too narrow, by our tests."], "values": {"net_doping_per_cm3": [1e+18, 1e+19, 1e+20, 1e+21], "seebeck_coefficient_microvolt_per_K": {"300 K": [-365, -178, -52, null], "600 K": [-456, -262, -99, null], "900 K": [-510, -314, -138, null]}, "seebeck_coefficient_with_scattering_by_density_of_states_microvolt_per_K": {"300 K": [-319, -138, -30, null], "600 K": [-406, -215, -63, null], "900 K": [-458, -263, -93, null]}, "seebeck_coefficient_by_axis_microvolt_per_K": {"a": {"300 K": [-365, -179, -53, null], "600 K": [-456, -262, -100, null], "900 K": [-511, -315, -139, null]}, "b": {"300 K": [-365, -179, -52, null], "600 K": [-456, -262, -100, null], "900 K": [-510, -314, -138, null]}, "c": {"300 K": [-365, null, -52, null], "600 K": [-455, -261, -99, null], "900 K": [-509, -313, -137, null]}}, "conductivity_over_relaxation_time_1e18_per_ohm_m_s": {"300 K": [0.075, 0.74, 6.8, null], "600 K": [0.072, 0.71, 6.7, null], "900 K": [0.069, 0.69, 6.5, null]}, "conductivity_over_relaxation_time_by_axis_1e18_per_ohm_m_s": {"a": {"300 K": [0.076, 0.75, 7.0, null], "600 K": [0.073, 0.73, 6.8, null], "900 K": [0.071, 0.7, 6.7, null]}, "b": {"300 K": [0.084, 0.83, 7.6, null], "600 K": [0.08, 0.8, 7.5, null], "900 K": [0.077, 0.77, 7.3, null]}, "c": {"300 K": [0.065, null, 5.9, null], "600 K": [0.062, 0.62, 5.8, null], "900 K": [0.06, 0.59, 5.6, null]}}, "fermi_level_above_the_conduction_band_bottom_eV": {"300 K": [-0.04, 0.03, 0.2, null], "600 K": [-0.14, -0.02, 0.19, null], "900 K": [-0.27, -0.08, 0.17, null]}, "conductivity_mass_in_electron_masses": {"300 K": [0.38, 0.38, 0.41, null], "600 K": [0.39, 0.39, 0.42, null], "900 K": [0.41, 0.41, 0.43, null]}, "seebeck_mass_in_electron_masses": {"300 K": [0.37, 0.37, 0.38, null], "600 K": [0.37, 0.37, 0.39, null], "900 K": [0.38, 0.38, 0.39, null]}, "highest_power_factor_over_relaxation_time_1e10_W_per_m_K2_s": {"300 K": 2.5, "600 K": 6.9, "900 K": 12}, "doping_at_that_power_factor_per_cm3": {"300 K": 2e+19, "600 K": 6e+19, "900 K": 1e+20}, "seebeck_coefficient_at_that_power_factor_microvolt_per_K": {"300 K": -133, "600 K": -133, "900 K": -133}, "gap_of_these_bands_eV": 2.69}, "structure": {"cell": {"a": 5.58, "b": 3.183, "c": 10.709}, "sites": [["Ca", "4c", 0.1255, 0.25, 0.1417], ["Zn", "4c", 0.3705, 0.25, 0.8887], ["O", "4c", 0.1081, 0.25, 0.7446], ["O", "4c", 0.2471, 0.25, 0.4803]], "relaxed_in": "r²SCAN", "starting_structure": "a calculated one from the Alexandria database"}, "ground_state": {"method": "r²SCAN", "program": "dft", "energy_above_hull_meV_per_atom": 34, "magnetic_order": "none"}, "notes_on_the_results": {"notes": ["The bands have a gap of 2.69 eV, against a gap of 2.69 eV without spin–orbit coupling.", "Within 0.3 eV of their bottom, the conduction bands have minima at Γ (one valley).", "The sums count the calculated bands' states within 1.2 eV of the band edges, with BoltzTraP2's limit on the Fermi function's argument (fd._FD_XMAX) set to 60. For the second set, our script finds the mean squared velocity at each energy in bins of 0.005 meV, on up to eight randomly shifted k-meshes.", "BoltzTraP2 interpolated the bands from 590 k-points that symmetry leaves distinct, and misses further points near the edges by about 1 meV. The crystal's lattice planes lie up to 10.7 Å apart, so each k-point near a band edge was put on a line of 12 across the zone, at right angles to those planes. As a check, the sums were repeated with lines of half as many, and with a Fourier series that is smoother from one line to the next, each time with other random shifts. That changes the given tables of Seebeck coefficients and conductivities by 5% or less, with a coefficient's size taken as at least 86 μV/K and at most 500. Any that it changes by over 5%, or doesn't give, is null, as is an axis's coefficient wherever its conductivity is. So is any mass or power factor that rests on one, or itself changes by over 10%, or whose best doping isn't settled.", "A Seebeck coefficient is also null where the Fermi level would lie over 0.5 eV beyond the gap, which wasn't calculated."]}, "run_times": {"this_property": ["r²SCAN+SOC single point with band energies, 5 runs (16 atoms, 60 k-points): from 22 s (bands at 50 k-points) to 1.8 min (bands at 154 k-points) on 16 vCPUs, summing to 4.2 min.", "BoltzTraP2, band interpolation and Boltzmann transport, 3 runs (16 atoms, 14 bands): from 26 s (389 irreducible k-points) to 34 s (590 irreducible k-points) on 4 vCPUs (AMD EPYC), summing to 90 s.", "BoltzTraP2, band interpolation and search for valleys (16 atoms, 14 bands, 288 irreducible k-points): 3 s on 4 vCPUs (AMD EPYC).", "Together these used 74 vCPU-minutes."]}}